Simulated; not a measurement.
{"formula": "ScHfZrCu", "space_group": "P4mm", "property": "optical response and colour of a metal", "method": {"name": "r²SCAN", "program": "dft", "known_error": "In our tests on 21 metals, its reflectance near 633 nm missed the measured one by 4 percentage points in the median, but by 19 to 28 in copper, TiN and AuAl₂, and in an earlier test by 38 in VN."}, "notes": ["The spectrum is that of independent particles, without local fields or spin–orbit coupling. The free electrons' damping isn't calculated, but taken as 0.1 eV. The transitions between bands are smeared by 0.1 eV, and their lifetimes, which would smooth peaks and dips, are left out.", "A reflectance is a flat surface's at normal incidence, and the colour is that of its mirror reflection in daylight. They and ε are means over polarisations. The film is free-standing and has that mean ε, and the sunlight is AM1.5G. The sphere is far smaller than the wavelength, and a value for a range is a mean over photon energy.", "r²SCAN puts the filled d bands of Cu too high, so any transitions from them begin too low, in a true metal by some tenths of an eV.", "The lowest plasmon is taken as the first energy at which ε₁ rises through zero with an ε₂ under 2, or under 5 if that zero is sharp. The strongest peak of energy loss can lie far higher. Over 8 eV ε₁ often grazes zero, so the plasmon can be many eV wide, and another zero could have counted. Its energy hasn't been tested against measurement."], "values": {"unscreened_plasma_energy_of_free_electrons_eV": 3.21, "least_unscreened_plasma_energy_over_polarisations_eV": 2.69, "polarisation_of_plasmon_and_onset": "across c", "lowest_plasmon_eV": 14.91, "interband_onset_eV": null, "reflectance_percent": {"450 nm": 53, "550 nm": 50, "633 nm": 54, "650 nm": 55}, "permittivity_at_633_nm": {"ε1": -2.9, "ε2": 16}, "interband_ε2": {"0.5 eV": 60, "0.75 eV": 58, "1 eV": 44, "1.25 eV": 35, "1.5 eV": 26, "2 eV": 16, "3 eV": 13, "5 eV": 8.2}, "plasmonic_quality_−ε1/ε2_at_633_nm": 0.18, "colour_CIELAB": {"L*": 77, "a*": 4, "b*": -1, "C*": 4}, "sunlight_absorbed_by_an_opaque_piece_percent": 41, "daylight_through_a_10_nm_film_percent": 29, "width_of_hyperbolic_range_eV": 0.0, "absorption_of_a_small_sphere_in_water_um2_per_um3": {"400 to 700 nm": 17, "700 to 1350 nm": 5.1}, "mean_interband_ε2_from_800_to_2500_nm": 44}, "structure": {"cell": {"a": 3.182, "c": 8.014}, "sites": [["Sc", "1a", 0, 0, 0], ["Hf", "1a", 0, 0, 0.419], ["Zr", "1b", 0.5, 0.5, 0.6862], ["Cu", "1b", 0.5, 0.5, 0.2148]], "relaxed_in": "r²SCAN", "starting_structure": "a calculated one from the Alexandria database"}, "ground_state": {"method": "r²SCAN", "program": "dft", "energy_above_hull_meV_per_atom": 51, "magnetic_order": "none"}, "notes_on_the_results": {"notes": ["The free electrons' plasma energy is 3.21 eV (3.4 across c and 2.7 along c). The plasmon is given for light polarised across c, where the crystal conducts best. That polarisation's ε₁ first rises through zero at 0.67 eV, but with an ε₂ of 54 that is too damped to count as a plasmon. The lowest zero that is sharp, or has little loss, is the plasmon at 14.91 eV.", "For light polarised across c, the ε₂ of the transitions between bands is already over 1 at 0.3 eV, the lowest energy that is looked at, so no onset is given. A clear window, in which it stays under 1 just above the plasmon, is looked for only where the plasmon lies under 5 eV.", "At 633 nm, depending on the polarisation, it reflects 52% across c and 60% along c, a contrast of 9 points by the unrounded values.", "The absorption of a small sphere of it in water has no strong, clear peak between 0.5 and 5 eV, but rises to 60 μm² per μm³ by 5 eV. The sphere's plasmon needs ε₁ near −3.5 and a small ε₂.", "From 4.79 eV to 5.53 eV, ε₁ is negative for one polarisation and positive for another, and that is the widest of several such stretches. But to count as hyperbolic it has to be larger in size than ε₂ in both, and no such range is 0.05 eV wide. Within that stretch it comes nearest at 5.40 eV, where ε is −4.2 + 7.4i across c and 0.53 + 7.5i along c."]}, "run_times": {"this_property": ["r²SCAN single point with independent-particle optics (4 atoms, 726 k-points, 363-point k-mesh for the optics, 74 bands, k·p interpolation between the k-points): 54 s on 4 vCPUs (Intel Xeon)."]}}